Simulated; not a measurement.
{"series": "The ions of WX4, in the gas", "what_changes": "the ligand X", "about": "These values are gathered from the members' own records, and the series may have further members that aren't given here. A pair of members is compared in the methods that have both. The methods disagree on it if two put it in opposite orders, each by more than any stated margin, and it's otherwise too close to tell if one is within that margin. Signs are counted likewise. A percentage is null where the mean size is within the margin. Agreement between methods doesn't show that they're right.", "quantities": [{"quantity": "the vertical ionisation energy, in eV", "methods_and_checks": ["Single points in PySCF, in a triple-zeta basis with diffuse functions (quadruple zeta for CCSD(T)), on ωB97X-D3(BJ) structures, with a shared spin–orbit shift and, unless the value is vertical, zero-point energy. A member may never have been made. The check that follows covers only the members that are marked as within it. On 24 measured vertical ionisation energies of transition metals' compounds (d⁰ and d¹⁰ halides and oxides, metallocenes and two carbonyls), ωB97M-V is off by a mean of 0.22 eV (2.3%), which passes the limit of 5% that was set beforehand, as do its trends."], "members": [{"member": "WH4 (X = H)", "ωB97M-V": 8.93, "PBE0-D3(BJ)": 8.95, "r²SCAN-D4": 9.02, "B2GP-PLYP-D3(BJ)": 8.9, "CCSD(T)": 8.89}, {"member": "WMe4 (X = Me)", "ωB97M-V": 6.89, "PBE0-D3(BJ)": 6.82, "r²SCAN-D4": 6.77, "B2GP-PLYP-D3(BJ)": 6.8, "CCSD(T)": 6.91}, {"member": "WF4 (X = F)", "ωB97M-V": 10.1, "PBE0-D3(BJ)": 9.85, "r²SCAN-D4": 9.6, "B2GP-PLYP-D3(BJ)": 9.9, "CCSD(T)": 10.0}, {"member": "WCl4 (X = Cl)", "ωB97M-V": 8.52, "PBE0-D3(BJ)": 8.37, "r²SCAN-D4": 8.2, "B2GP-PLYP-D3(BJ)": 8.2, "CCSD(T)": 8.32}, {"member": "WBr4 (X = Br)", "ωB97M-V": 8.19, "PBE0-D3(BJ)": 7.96, "r²SCAN-D4": 7.8, "B2GP-PLYP-D3(BJ)": 7.71, "CCSD(T)": 7.91}, {"member": "W(OH)4 (X = OH, hydroxo)", "ωB97M-V": 7.4, "PBE0-D3(BJ)": 7.16, "r²SCAN-D4": 6.97, "B2GP-PLYP-D3(BJ)": 7.21, "CCSD(T)": 7.33}, {"member": "W(OMe)4 (X = OMe, methoxo)", "note": "ωB97M-V lies 0.31 eV outside the other functionals' range for this value, so the main value is unsure. In smaller compounds of transition metals where it did so, CCSD(T) usually lay towards the others.", "ωB97M-V": 6.93, "PBE0-D3(BJ)": 6.61, "r²SCAN-D4": 6.43, "B2GP-PLYP-D3(BJ)": 6.62}], "agreement": {"margin": 0.05, "all methods": {"on_each_member's_sign": {"agree": 7, "disagree": 0}, "on_each_pair's_order": {"agree": 20, "disagree": 0, "too_close_to_tell": 1}}, "PBE0-D3(BJ) against ωB97M-V": {"on_each_member's_sign": {"agree": 7, "disagree": 0}, "on_each_pair's_order": {"agree": 20, "disagree": 0, "too_close_to_tell": 1}, "mean_difference": -0.177, "mean_absolute_difference_as_percent_of_the_mean_size": 2.2, "mean_absolute_difference_in_changes_between_members_as_percent_of_their_mean_size": 10.0}, "r²SCAN-D4 against ωB97M-V": {"on_each_member's_sign": {"agree": 7, "disagree": 0}, "on_each_pair's_order": {"agree": 20, "disagree": 0, "too_close_to_tell": 1}, "mean_difference": -0.31, "mean_absolute_difference_as_percent_of_the_mean_size": 4.1, "mean_absolute_difference_in_changes_between_members_as_percent_of_their_mean_size": 17.9}, "B2GP-PLYP-D3(BJ) against ωB97M-V": {"on_each_member's_sign": {"agree": 7, "disagree": 0}, "on_each_pair's_order": {"agree": 20, "disagree": 0, "too_close_to_tell": 1}, "mean_difference": -0.231, "mean_absolute_difference_as_percent_of_the_mean_size": 2.8, "mean_absolute_difference_in_changes_between_members_as_percent_of_their_mean_size": 13.1}, "CCSD(T) against ωB97M-V": {"on_each_member's_sign": {"agree": 6, "disagree": 0}, "on_each_pair's_order": {"agree": 15, "disagree": 0}, "mean_difference": -0.112, "mean_absolute_difference_as_percent_of_the_mean_size": 1.4, "mean_absolute_difference_in_changes_between_members_as_percent_of_their_mean_size": 9.6}}}, {"quantity": "the adiabatic ionisation energy, in eV", "methods_and_checks": ["Single points in PySCF, in a triple-zeta basis with diffuse functions (quadruple zeta for CCSD(T)), on ωB97X-D3(BJ) structures, with a shared spin–orbit shift and, unless the value is vertical, zero-point energy. A member may never have been made. Each ion has the lowest form that any start reached. Other isomers weren't searched for, and may lie lower. The check that follows covers only the members that are marked as within it. On 23 measured adiabatic ionisation energies of transition metals' compounds (small oxides, carbonyls, Cp compounds and three monofluorides), ωB97M-V is off by a mean of 0.22 eV (2.9%), which passes the limit of 5% that was set beforehand, as do its trends."], "members": [{"member": "WH4 (X = H)", "ωB97M-V": 8.9, "PBE0-D3(BJ)": 8.94, "r²SCAN-D4": 9.01, "B2GP-PLYP-D3(BJ)": 8.88, "CCSD(T)": 8.9}, {"member": "WMe4 (X = Me)", "ωB97M-V": 6.6, "PBE0-D3(BJ)": 6.53, "r²SCAN-D4": 6.49, "B2GP-PLYP-D3(BJ)": 6.54, "CCSD(T)": 6.68}, {"member": "WF4 (X = F)", "ωB97M-V": 9.06, "PBE0-D3(BJ)": 8.81, "r²SCAN-D4": 8.69, "B2GP-PLYP-D3(BJ)": 8.96, "CCSD(T)": 9.1}, {"member": "WCl4 (X = Cl)", "ωB97M-V": 8.25, "PBE0-D3(BJ)": 8.09, "r²SCAN-D4": 7.96, "B2GP-PLYP-D3(BJ)": 7.98, "CCSD(T)": 8.13}, {"member": "WBr4 (X = Br)", "ωB97M-V": 8.0, "PBE0-D3(BJ)": 7.78, "r²SCAN-D4": 7.67, "B2GP-PLYP-D3(BJ)": 7.59, "CCSD(T)": 7.82}, {"member": "W(OH)4 (X = OH, hydroxo)", "ωB97M-V": 6.66, "PBE0-D3(BJ)": 6.46, "r²SCAN-D4": 6.4, "B2GP-PLYP-D3(BJ)": 6.57, "CCSD(T)": 6.74}, {"member": "W(OMe)4 (X = OMe, methoxo)", "ωB97M-V": 6.14, "PBE0-D3(BJ)": 5.9, "r²SCAN-D4": 5.87, "B2GP-PLYP-D3(BJ)": 5.98}], "agreement": {"margin": 0.05, "all methods": {"on_each_member's_sign": {"agree": 7, "disagree": 0}, "on_each_pair's_order": {"agree": 19, "disagree": 2}}, "PBE0-D3(BJ) against ωB97M-V": {"on_each_member's_sign": {"agree": 7, "disagree": 0}, "on_each_pair's_order": {"agree": 19, "disagree": 2}, "mean_difference": -0.157, "mean_absolute_difference_as_percent_of_the_mean_size": 2.2, "mean_absolute_difference_in_changes_between_members_as_percent_of_their_mean_size": 8.5}, "r²SCAN-D4 against ωB97M-V": {"on_each_member's_sign": {"agree": 7, "disagree": 0}, "on_each_pair's_order": {"agree": 19, "disagree": 2}, "mean_difference": -0.217, "mean_absolute_difference_as_percent_of_the_mean_size": 3.2, "mean_absolute_difference_in_changes_between_members_as_percent_of_their_mean_size": 12.8}, "B2GP-PLYP-D3(BJ) against ωB97M-V": {"on_each_member's_sign": {"agree": 7, "disagree": 0}, "on_each_pair's_order": {"agree": 20, "disagree": 0, "too_close_to_tell": 1}, "mean_difference": -0.159, "mean_absolute_difference_as_percent_of_the_mean_size": 2.1, "mean_absolute_difference_in_changes_between_members_as_percent_of_their_mean_size": 11.1}, "CCSD(T) against ωB97M-V": {"on_each_member's_sign": {"agree": 6, "disagree": 0}, "on_each_pair's_order": {"agree": 15, "disagree": 0}, "mean_difference": -0.0167, "mean_absolute_difference_as_percent_of_the_mean_size": 1.1, "mean_absolute_difference_in_changes_between_members_as_percent_of_their_mean_size": 10.1}}}, {"quantity": "the adiabatic electron affinity, in eV", "methods_and_checks": ["Single points in PySCF, in a triple-zeta basis with diffuse functions (quadruple zeta for CCSD(T)), on ωB97X-D3(BJ) structures, with a shared spin–orbit shift and, unless the value is vertical, zero-point energy. A member may never have been made. Each ion has the lowest form that any start reached. Other isomers weren't searched for, and may lie lower. The check that follows covers only the members that are marked as within it. On 36 measured adiabatic electron affinities of transition metals' compounds (mostly oxides and carbonyls, with only two halides), ωB97M-V is off by a mean of 0.20 eV (9.8%), which passes the limit of 12% that was set beforehand, as do its trends."], "members": [{"member": "WH4 (X = H)", "ωB97M-V": 0.96, "PBE0-D3(BJ)": 0.96, "r²SCAN-D4": 0.88, "B2GP-PLYP-D3(BJ)": 0.88, "CCSD(T)": 1.02}, {"member": "WMe4 (X = Me)", "ωB97M-V": 0.14, "PBE0-D3(BJ)": -0.04, "r²SCAN-D4": -0.06, "B2GP-PLYP-D3(BJ)": 0.13, "CCSD(T)": 0.31}, {"member": "WF4 (X = F)", "ωB97M-V": 2.03, "PBE0-D3(BJ)": 1.99, "r²SCAN-D4": 1.92, "B2GP-PLYP-D3(BJ)": 1.99, "CCSD(T)": 2.05}, {"member": "WCl4 (X = Cl)", "ωB97M-V": 2.3, "PBE0-D3(BJ)": 2.12, "r²SCAN-D4": 1.97, "B2GP-PLYP-D3(BJ)": 2.1, "CCSD(T)": 2.26}, {"member": "WBr4 (X = Br)", "ωB97M-V": 2.47, "PBE0-D3(BJ)": 2.27, "r²SCAN-D4": 2.09, "B2GP-PLYP-D3(BJ)": 2.17, "CCSD(T)": 2.39}, {"member": "W(OH)4 (X = OH, hydroxo)", "ωB97M-V": 0.81, "PBE0-D3(BJ)": 0.64, "r²SCAN-D4": 0.54, "B2GP-PLYP-D3(BJ)": 0.71, "CCSD(T)": 0.89}, {"member": "W(OMe)4 (X = OMe, methoxo)", "ωB97M-V": 0.36, "PBE0-D3(BJ)": 0.26, "r²SCAN-D4": 0.19, "B2GP-PLYP-D3(BJ)": 0.16}], "agreement": {"margin": 0.05, "all methods": {"on_each_member's_sign": {"agree": 6, "disagree": 1}, "on_each_pair's_order": {"agree": 19, "disagree": 0, "too_close_to_tell": 2}}, "PBE0-D3(BJ) against ωB97M-V": {"on_each_member's_sign": {"agree": 6, "disagree": 0, "too_close_to_tell": 1}, "on_each_pair's_order": {"agree": 21, "disagree": 0}, "mean_difference": -0.124, "mean_absolute_difference_as_percent_of_the_mean_size": 9.6, "mean_absolute_difference_in_changes_between_members_as_percent_of_their_mean_size": 7.9}, "r²SCAN-D4 against ωB97M-V": {"on_each_member's_sign": {"agree": 6, "disagree": 1}, "on_each_pair's_order": {"agree": 20, "disagree": 0, "too_close_to_tell": 1}, "mean_difference": -0.22, "mean_absolute_difference_as_percent_of_the_mean_size": 17.0, "mean_absolute_difference_in_changes_between_members_as_percent_of_their_mean_size": 11.9}, "B2GP-PLYP-D3(BJ) against ωB97M-V": {"on_each_member's_sign": {"agree": 7, "disagree": 0}, "on_each_pair's_order": {"agree": 20, "disagree": 0, "too_close_to_tell": 1}, "mean_difference": -0.133, "mean_absolute_difference_as_percent_of_the_mean_size": 10.3, "mean_absolute_difference_in_changes_between_members_as_percent_of_their_mean_size": 10.8}, "CCSD(T) against ωB97M-V": {"on_each_member's_sign": {"agree": 6, "disagree": 0}, "on_each_pair's_order": {"agree": 15, "disagree": 0}, "mean_difference": 0.035, "mean_absolute_difference_as_percent_of_the_mean_size": 5.2, "mean_absolute_difference_in_changes_between_members_as_percent_of_their_mean_size": 9.6}}}, {"quantity": "the peak of the total cross section for ionisation by electrons, in Å²", "methods_and_checks": ["The binary-encounter-Bethe (BEB) model, on PySCF's Hartree–Fock orbitals with its threshold moved to DFT's ionisation energy, or on G₀W₀'s levels from ωB97X-D3(BJ). Both have core potentials beyond Ne. On 1 measured peak cross section of a transition metal's compound, BEB on Hartree–Fock's levels is off by 0.30 Å² (2.0%), but that is too few to judge."], "members": [{"member": "WH4 (X = H)", "BEB on Hartree–Fock's levels": 7.36, "BEB on G₀W₀'s levels": 7.99}, {"member": "WMe4 (X = Me)", "BEB on Hartree–Fock's levels": 18.3, "BEB on G₀W₀'s levels": 20.7}, {"member": "WF4 (X = F)", "BEB on Hartree–Fock's levels": 7.43, "BEB on G₀W₀'s levels": 9.02}, {"member": "WCl4 (X = Cl)", "BEB on Hartree–Fock's levels": 16.0, "BEB on G₀W₀'s levels": 18.6}, {"member": "WBr4 (X = Br)", "BEB on Hartree–Fock's levels": 19.4, "BEB on G₀W₀'s levels": 22.3}, {"member": "W(OH)4 (X = OH, hydroxo)", "BEB on Hartree–Fock's levels": 12.0, "BEB on G₀W₀'s levels": 14.3}, {"member": "W(OMe)4 (X = OMe, methoxo)", "BEB on Hartree–Fock's levels": 22.0, "BEB on G₀W₀'s levels": 26.0}], "agreement": {"BEB on G₀W₀'s levels against BEB on Hartree–Fock's levels": {"on_each_member's_sign": {"agree": 7, "disagree": 0}, "on_each_pair's_order": {"agree": 21, "disagree": 0}, "mean_difference": 2.35, "mean_absolute_difference_as_percent_of_the_mean_size": 16.0, "mean_absolute_difference_in_changes_between_members_as_percent_of_their_mean_size": 17.6}}}, {"quantity": "the mean static electronic polarisability, in Å³", "methods_and_checks": ["ωB97M-V without its VV10 term, in PySCF, with all electrons in x2c-TZVPPall and diffuse functions. The polarisability is the electronic part alone, from the dipole in small static fields. The check that follows covers only the members that are marked as within it. On 16 measured polarisabilities (of hydrides, halides, three metallocenes and OsO4), ωB97M-V is off by a mean of 0.31 Å³ (3.6%), which passes the limit of 6% that was set beforehand, as do its trends."], "members": [{"member": "WH4 (X = H)", "ωB97M-V": 7.2}, {"member": "WMe4 (X = Me)", "ωB97M-V": 15.1}, {"member": "WF4 (X = F)", "ωB97M-V": 6.34}, {"member": "WCl4 (X = Cl)", "ωB97M-V": 15.3}, {"member": "WBr4 (X = Br)", "ωB97M-V": 20.2}, {"member": "W(OH)4 (X = OH, hydroxo)", "ωB97M-V": 9.68}, {"member": "W(OMe)4 (X = OMe, methoxo)", "ωB97M-V": 18.2}]}]}